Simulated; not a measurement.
{"formula": "LiSr2(CN2)I3", "space_group": "Fd-3m", "property": "elastic stiffness", "method": {"name": "r²SCAN, from the stresses under strains of about 1% with the atoms relaxed, at 0 K", "program": "dft", "known_error": "In our tests of r²SCAN on semiconductors and insulators without moments, the bulk modulus was typically 6% from the measured one (167 crystals), and the shear modulus 4%, mostly too high (57)."}, "notes": ["The constants are the independent ones, in Voigt's notation.", "The first three moduli are a polycrystal's, as Hill's means of Reuss's and Voigt's bounds, and they give the sound speeds and the Debye temperature. The hydrostatic bulk modulus is a single crystal's, in the limit of zero pressure. The minimum conductivity is Cahill's estimate of what vibrations alone would carry in the same solid fully disordered, at high temperature, and isn't the crystal's.", "An elastically stable crystal can still have unstable vibrations.", "The values leave out spin–orbit coupling.", "The remaining notes are on the crystal's structure and ground state.", "The gap in r²SCAN is typically 20 to 30% too narrow, by our tests.", "With spin–orbit coupling a gap in r²SCAN is usually too narrow, so it needn't be nearer the real one than the gap without."], "caution": "The crystal's structure or ground state is in some doubt; see the notes after the results.", "structure": {"origin_choice": 2, "cell": {"a": 15.328}, "sites": [["Li", "16c", 0, 0, 0], ["Sr", "32e", 0.283, 0.283, 0.283], ["C", "16d", 0.5, 0.5, 0.5], ["N", "32e", 0.4536, 0.4536, 0.4536], ["I", "48f", 0.3235, 0.125, 0.125]], "relaxed_in": "r²SCAN", "starting_structure": "a measured one from the Crystallography Open Database"}, "values": {"bulk_modulus_GPa": 36.8, "shear_modulus_GPa": 16.4, "young_modulus_GPa": 42.8, "poisson_ratio": 0.31, "elastically_stable": true, "elastic_constants_GPa": {"C11": 64.3, "C12": 23.0, "C44": 14.0}, "density_g_per_cm3": 4.45, "hydrostatic_bulk_modulus_GPa": 36.8, "bulk_modulus_bounds_GPa": [36.8, 36.8], "shear_modulus_bounds_GPa": [16.1, 16.7], "universal_anisotropy_index": 0.17, "bulk_over_shear_modulus": 2.24, "young_moduli_along_x_y_z_GPa": [52.2, 52.2, 52.2], "linear_compressibilities_along_x_y_z_per_TPa": [9.07, 9.07, 9.07], "longitudinal_sound_speed_km_per_s": 3.63, "transverse_sound_speed_km_per_s": 1.92, "mean_sound_speed_km_per_s": 2.15, "debye_temperature_K": 218, "minimum_lattice_thermal_conductivity_W_per_m_K": 0.49}, "ground_state": {"method": "r²SCAN", "program": "dft", "energy_above_hull_meV_per_atom": 0, "magnetic_order": "none"}, "notes_on_the_results": {"notes": ["The remaining notes are on the crystal's structure and ground state.", "The ground state's band edges weren't searched for again with spin–orbit coupling, so its gap with that may be too wide."]}, "run_times": {"this_property": ["r²SCAN relaxation in a fixed cell for the elastic constants, 3 runs (36 atoms, 3×3×3 k-mesh): from 11 s (1 step) to 50 s (4 steps) on 16 vCPUs (AMD EPYC), summing to 92 s."]}}